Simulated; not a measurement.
{"formula": "SrCu3O4", "space_group": "P4/mmm", "property": "surface energy and work function", "of": {"face": "(1 1 0)", "terminations": ["Cu2O2, with SrCuO2 at 1.93 Å beneath it as cut", "SrCuO2, with Cu2O2 at 1.93 Å beneath it as cut"]}, "method": {"name": "r²SCAN on a slab", "program": "dft", "known_error": "In our r²SCAN tests on four faces of Fe and Ni, work functions were 0.25 to 1.0 eV too low, and Fe's mean surface energy matched measurement; other magnets' are untested."}, "notes": ["The slab was started in the crystal's magnetic order, and no other was tried at the face.", "The surface stress is rough: in our test on one face of a metal, it went from 0.8 to 1.9 N/m with the mesh and the thickness.", "The moments are sizes, for each element's outermost atoms, however deep those lie. Each is within a sphere whose radius is about 0.4 of its atom's shortest bond, so a change in that bond at the face changes the value by that alone.", "The cut breaks 10.9 Cu–O (1.92 to 1.93 Å) and 7.3 Sr–O (2.63 Å) bonds per nm², for the two new faces together.", "The slab's two sides differ, so its energy and stress are their means, and any pair of numbers is in the order of the terminations.", "The slab is bare and stoichiometric. A learned potential (PET-OMat) chose its cut and starting positions, from which r²SCAN relaxed it, with its middle held. A reconstruction may have been missed, and no other thickness was tried.", "The remaining notes are on the crystal's structure and ground state.", "Without a U, r²SCAN can turn an insulating oxide or halide with moments into a metal.", "r²SCAN can give a metal moments that are too large, or that the real one lacks, and can choose the wrong order."], "caution": "Some of these results are doubtful; see the notes after them.", "values": {"mean_surface_energy_J_per_m2": 1.16, "work_function_eV": [5.0, 3.45], "mean_tensile_surface_stress_averaged_over_directions_N_per_m": 2.5, "outer_atoms_move_out_from_slab_middle_A": [{"O": -0.11, "Cu": 0.05}, {"O": -0.02, "Sr": -0.13, "Cu": -0.04}], "moment_within_spheres_of_topmost_atoms_μB": [{"Cu": 0.26}, {"Cu": 0.55}], "their_moment_within_spheres_in_the_crystal_μB": [{"Cu": 0.48}, {"Cu": 0.63}]}, "structure": {"cell": {"a": 5.461, "c": 3.56}, "sites": [["Sr", "1a", 0, 0, 0], ["Cu", "1d", 0.5, 0.5, 0.5], ["Cu", "2e", 0, 0.5, 0.5], ["O", "4k", 0.2509, 0.2509, 0.5]], "relaxed_in": "r²SCAN", "starting_structure": "a calculated one from the Open Quantum Materials Database", "slab": {"atoms": 48, "thickness_A": 11.6, "surface_cell": {"a": 7.12, "b": 7.72, "gamma": 90.0}}}, "ground_state": {"method": "r²SCAN", "program": "dft", "energy_above_hull_meV_per_atom": 38, "magnetic_order": "antiferromagnetic", "kind_of_order_is_decided_in_this_method": false}, "notes_on_the_results": {"notes": ["Those differ slightly, which adds to the error of any difference between the runs, and can by itself fail a check.", "The remaining notes are on the crystal's structure and ground state.", "Another structure of this formula, one built by analogy in space group Cmmm, lies 11 meV per atom below the crystal.", "The magnetic order is undecided, since the lowest states are too close to rank with confidence."]}, "run_times": {"this_property": ["The learned potential PET-OMat, first guess at the structure, which DFT may not use (16 atoms): 9 s on 4 vCPUs (AMD EPYC).", "The learned potential PET-OMat, screening and relaxations of candidate slabs, 4 runs: from 47 s (at most 96 atoms, 1 face) to 6.2 min (at most 96 atoms, 10 faces) on 16 vCPUs (AMD EPYC), summing to 14 min.", "r²SCAN relaxation in a fixed cell (32 atoms, 49 k-points, spin-polarised, cell with vacuum, 5 steps): 6.8 min on 16 vCPUs (AMD EPYC).", "r²SCAN single point (32 atoms, 100 k-points, spin-polarised, cell with vacuum): 5.6 min on 16 vCPUs (AMD EPYC).", "r²SCAN single point, 7 runs (spin-polarised): from 27 s (16 atoms, 10×10×10 k-mesh) to 4.0 min (48 atoms, 56 k-points, cell with vacuum) on 16 vCPUs, summing to 12 min.", "r²SCAN relaxation in a fixed cell, 3 runs (spin-polarised, cell with vacuum): from 75 s (48 atoms, 30 k-points, 7 steps) to 2.4 min (64 atoms, 25 k-points, 5 steps) on 16 vCPUs (AMD EPYC), summing to 5.2 min.", "r²SCAN single point with band energies (32 atoms, 80 k-points, bands at 22 k-points, spin-polarised, cell with vacuum): 4.8 min on 16 vCPUs (Intel Xeon).", "Together these used 13 vCPU-hours.", "These runs were for 4 cuts of its faces together."]}}